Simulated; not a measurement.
{"series": "Capture at the (-2/-3) level of Zn_Ga in zinc-blende GaAs, alone and with a neighbouring defect", "what_changes": "the neighbour", "about": "These values are gathered from the members' own records, and the series may have further members that aren't given here. A pair of members is compared in the methods that have both. The methods disagree on it if two put it in opposite orders, each by more than any stated margin, and it's otherwise too close to tell if one is within that margin. Signs are counted likewise. A percentage is null where the mean size is within the margin. Agreement between methods doesn't show that they're right.", "quantities": [{"quantity": "the level above the valence band, in eV", "methods_and_checks": ["DFT, in supercells of 120 to 224 sites, with the screened hybrid HSE06, r²SCAN with 1/ε∞ of exact exchange (DD-r²SCAN), the middle-range hybrid HISS and plain r²SCAN. Each has its own band edges and its own curves, along the line between the two charges' minima. A small v is a vacancy. HSE06's levels passed their lab check, missing 55 measured ones, mostly in Si, Ge and GaN, by 0.13 eV on average (10% of the gap), while HISS's and r²SCAN's failed it. HSE06's differences within a host missed by 0.14 eV, nearly their own mean size, its only three in oxides were about 0.4 eV too shallow, and no gate oxide or silicon nitride was checked."], "members": [{"member": "Zn_Ga–v_Ga", "note": "Its own record has further notes. The search for starts, in HSE06 or r²SCAN, met a state well under its own lowest Zn_Ga–v_Ga(-2), at this charge or another, in which the host had rearranged further or another defect had formed. That state wasn't taken as a start.", "HSE06": 0.72, "DD-r²SCAN": 0.56, "HISS": 0.76}, {"member": "Cu_Ga–Zn_Ga", "note": "Its own record has further notes.", "HSE06": 0.91, "DD-r²SCAN": 0.95, "HISS": 1.02, "r²SCAN": 0.79}], "agreement": {"margin": 0.03, "all methods": {"on_each_member's_sign": {"agree": 2, "disagree": 0}, "on_each_pair's_order": {"agree": 1, "disagree": 0}}, "DD-r²SCAN against HSE06": {"on_each_member's_sign": {"agree": 2, "disagree": 0}, "on_each_pair's_order": {"agree": 1, "disagree": 0}, "mean_difference": -0.06, "mean_absolute_difference_as_percent_of_the_mean_size": 12.3, "mean_absolute_difference_in_changes_between_members_as_percent_of_their_mean_size": 105.3}, "HISS against HSE06": {"on_each_member's_sign": {"agree": 2, "disagree": 0}, "on_each_pair's_order": {"agree": 1, "disagree": 0}, "mean_difference": 0.075, "mean_absolute_difference_as_percent_of_the_mean_size": 9.2, "mean_absolute_difference_in_changes_between_members_as_percent_of_their_mean_size": 36.8}}}, {"quantity": "the mean of the two charges' relaxation energies, in eV", "methods_and_checks": ["DFT, in supercells of 120 to 224 sites, with the screened hybrid HSE06, r²SCAN with 1/ε∞ of exact exchange (DD-r²SCAN), the middle-range hybrid HISS and plain r²SCAN. Each has its own band edges and its own curves, along the line between the two charges' minima. A small v is a vacancy. These missed their lab check: 20 in HSE06, mostly in GaN, were too large by 0.17 eV on average (53% of their mean), as an offset and not a factor, though changes within a host were good to 28%."], "members": [{"member": "Zn_Ga–v_Ga", "note": "Its own record has further notes."}, {"member": "Cu_Ga–Zn_Ga", "note": "Its own record has further notes."}]}, {"quantity": "the classical barrier to capturing an electron, in eV, where the level is in the gap and the curves give one under 2.5", "methods_and_checks": ["DFT, in supercells of 120 to 224 sites, with the screened hybrid HSE06, r²SCAN with 1/ε∞ of exact exchange (DD-r²SCAN), the middle-range hybrid HISS and plain r²SCAN. Each has its own band edges and its own curves, along the line between the two charges' minima. A small v is a vacancy. These missed their lab check: half of 16 in HSE06 were 0.12 to 2.3 eV where the measured activation energy is under 0.09, so a high one doesn't show that the real capture is slow."], "members": [{"member": "Zn_Ga–v_Ga", "note": "Its own record has further notes.", "HSE06": 0.03, "DD-r²SCAN": 0.01, "HISS": 0.01}, {"member": "Cu_Ga–Zn_Ga", "note": "Its own record has further notes.", "r²SCAN": 0.01}]}]}